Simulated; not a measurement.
{"formula": "Zn4P6ON12", "space_group": "I-43m", "property": "point defect", "of": {"defect": "F on O's site"}, "method": {"name": "DD-RSH-CAM supercell at one k-point, with the atoms held where r²SCAN left them after a search in PBEsol, and corrected for its size", "program": "VASP 6.6.1, with our DFT code for the band gap and the permittivities, and pydefect 0.10.1 for the correction", "known_error": "Seventeen donors' levels were 0.19 eV from measured ones on average, but the six deeper than 0.1 eV were 0.4 off and the worst 1.7."}, "notes": ["Charges from +1 to −1 were calculated, in a supercell of 92 atoms whose images lie 11.3 Å apart. There, at one mean-value k-point, away from Γ, VASP relaxed twelve defect structures with PBEsol, and then, with r²SCAN, the best at each charge that the defect held. A relaxation stops, often at its first step in the second functional, once it is predicted to gain under 4 meV more in the first or 8 meV in the second, and that gain is counted. One that runs out of steps may have up to 50 meV left. The size correction (after Kumagai and Oba) uses a static permittivity of 8.6.", "Only the nearest neighbours are listed, so longer bonds may be left out.", "In our tests on nine oxides of Zn, Cd or main-group metals, DD-RSH-CAM's gap was always wider than the measured one, by 0.7 eV on average. So this gap may be too wide, and levels may lie nearer one edge or both than is given.", "The remaining notes are on the crystal's structure and ground state.", "The gap in r²SCAN is typically 20 to 30% too narrow, by our tests."], "structure": {"cell": {"a": 8.023}, "sites": [["Zn", "8c", 0.1483, 0.1483, 0.1483], ["P", "12d", 0.25, 0.5, 0], ["O", "2a", 0, 0, 0], ["N", "24g", 0.1374, 0.1374, 0.4015]], "relaxed_in": "r²SCAN", "starting_structure": "a calculated one from the Materials Project"}, "values": {"host_band_gap_eV": 5.69, "stable_charges": [1, -1], "further_charges_may_be_stable": true, "transition_levels": [{"charges": "+1/-1", "above_valence_band_eV": 4.03, "below_conduction_band_eV": 1.66}]}, "ground_state": {"method": "r²SCAN", "program": "our DFT code", "energy_above_hull_meV_per_atom": 0, "magnetic_order": "none"}, "notes_on_the_results": {"notes": ["VASP then ran DD-RSH-CAM on three of the defect's structures and on the perfect cell, with the atoms held. Those are the states that were stable in r²SCAN or might become so, and the hybrid hasn't tested any other charge. The valence-band top is the perfect cell's highest level, moved by r²SCAN's step from its k-point to the true top, and the gap of 5.7 eV is DD-RSH-CAM's by our DFT code. DD-RSH-CAM's share of exact exchange falls from 100% at short range to 24% at long range, which is the inverse of the crystal's electronic permittivity, and is half way between at 0.3 Å.", "As the Fermi level rises through the gap, the defect's charge goes from +1 to −1. (+1/−1) lies 4.03 eV above the valence-band top and 1.66 eV below the conduction-band bottom. It takes more than one electron at once, but there the charge 0 lies 0.05 eV higher, so near that a negative U isn't shown.", "Counting from the valence-band top, the study from r²SCAN's energies, in HSE06's gap of 4.6 eV, has (+1/−1) at 3.14 eV. That puts (+1/−1) 1.50 eV below HSE06's conduction-band bottom.", "At a charge of +1, it has 3 Zn at 2.17 Å, where O had 4 Zn at 2.06 Å (of which 1 Zn is now 2.99 Å away), and lies 0.4 Å off the site. At a charge of −1, it has 3 Zn at 2.05 to 2.09 Å, where O had 4 Zn at 2.06 Å (of which 1 Zn is now 3.18 Å away), and lies 1.4 Å off the site."]}, "run_times": {"this_property": ["Our DFT code, r²SCAN DFPT permittivity and Born charges with their ground state (23 atoms, 32 k-points, further k-points of its own for the field's response): 14 s on 16 vCPUs (AMD EPYC).", "Our DFT code, RPA@r²SCAN dielectric matrix at one q-point with its ground state (23 atoms, 2 k-points, 1,077 empty bands, 150 eV screening cutoff): 21 s on 16 vCPUs (AMD EPYC).", "Our DFT code, DD-RSH-CAM single point (23 atoms, 3×3×3 k-mesh): 20 s on 16 vCPUs (AMD EPYC).", "Our DFT code, DD-RSH-CAM's screened stand-in single point with band energies (23 atoms, 3×3×3 k-mesh, bands at 4 k-points): 66 s on 16 vCPUs (AMD EPYC).", "Our DFT code, r²SCAN single point (23 atoms, 32 k-points): 6 s on 4 vCPUs (Intel Xeon 6975P-C).", "Our DFT code, HSE06 single point with band energies (23 atoms, 3×3×3 k-mesh, bands at 4 k-points): 37 s on 16 vCPUs (AMD EPYC).", "Our DFT code, r²SCAN single point with band energies (23 atoms, 5×5×5 k-mesh, bands at 4 k-points): 12 s on 4 vCPUs (Intel Xeon 6975P-C).", "Our DFT code, r²SCAN DFPT Γ-point phonons, permittivity and Born charges with their ground state (23 atoms, 32 k-points, further k-points of its own for the field's response): 49 s on 16 vCPUs (AMD EPYC).", "pydefect, finite-size charge corrections, 12 runs: 2 to 3 s each on 4 vCPUs, summing to 27 s.", "Its runs, timed or not, include those on the perfect crystal, and the semilocal search for the defect's structures."]}}